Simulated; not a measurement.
{"formula": "Hf2Ta4Al3C3", "space_group": "C2/c", "property": "plasma frequency and Fermi velocity", "method": {"name": "r²SCAN", "program": "The DFT code and BoltzTraP2 26.3.1", "known_error": "In our tests on 28 metals, its plasma frequencies missed the measured ones by 13% in the median and were mostly too high, most of all in the magnets Fe and FeSn, at 1.7 and 2.6 times the measured."}, "notes": ["BoltzTraP2 interpolated the bands from 3589 irreducible k-points. The sums over the Fermi surface are at 300 K, without spin–orbit coupling. The plasma frequency is Drude's, unscreened. All electrons are taken to have one mean free path λ, which isn't calculated. Correlations that make electrons heavier are left out."], "structure": {"cell": {"a": 9.406, "b": 5.427, "c": 14.36, "beta": 102.7}, "sites": [["Hf", "8f", 0.0485, 0.082, 0.9013], ["Ta", "8f", 0.1119, 0.4126, 0.0854], ["Ta", "8f", 0.2234, 0.4184, 0.4147], ["Al", "4e", 0, 0.533, 0.25], ["Al", "8f", 0.1919, 0.1076, 0.251], ["C", "4c", 0.25, 0.25, 0], ["C", "8f", 0.0837, 0.251, 0.5]], "relaxed_in": "r²SCAN", "starting_structure": "a calculated one from the Open Quantum Materials Database"}, "values": {"plasma_frequency_eV": 3.25, "rms_fermi_velocity_1e5_m_per_s": 4.52, "resistivity_times_mean_free_path_1e-16_ohm_m2": 22.4, "lowest_plasma_frequency_eV": 2.21, "highest_plasma_frequency_eV": 3.76, "resistivity_times_mean_free_path_along_best_axis_1e-16_ohm_m2": 17.8, "resistivity_times_mean_free_path_along_worst_axis_1e-16_ohm_m2": 38.3}, "ground_state": {"method": "r²SCAN", "program": "dft", "energy_above_hull_meV_per_atom": 5, "magnetic_order": "none"}, "notes_on_the_results": {"notes": ["The plasma frequency is 3.76 eV at 2° from a, 3.55 along b and 2.21 at 2° from the normal to the ab plane, with a root mean square of 3.25. On their own k-mesh, these sums have 0.30 states per eV and atom at the Fermi level.", "The resistivity times λ is 17.8 × 10⁻¹⁶ Ω m² at 2° from a, 19.5 along b and 38.3 at 2° from the normal to the ab plane, with a harmonic mean of 22.4."]}, "run_times": {"this_property": ["r²SCAN single point with band energies, 13 runs (24 atoms, 144 k-points): from 32 s (bands at 320 k-points) to 2.6 min (bands at 898 k-points) on 16 vCPUs, summing to 16 min.", "BoltzTraP2, band interpolation and Boltzmann transport, 4 runs (24 atoms): from 2 s (8 bands, 64 irreducible k-points) to 6 s (9 bands, 1,214 irreducible k-points) on 4 vCPUs (AMD EPYC), summing to 14 s.", "BoltzTraP2, band interpolation and Boltzmann transport (24 atoms, 9 bands, 3,589 irreducible k-points): 40 s on 32 vCPUs (Intel Xeon).", "Together these used 4.5 vCPU-hours."]}}